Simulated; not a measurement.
{"formula": "Sr2Au3InGe4", "space_group": "P-4m2", "property": "surface energy and work function", "of": {"face": "(1 1 2)", "termination": "Au, with Ge at 0.10 Å beneath it as cut"}, "method": {"name": "r²SCAN on a slab", "program": "dft", "known_error": "In our r²SCAN tests, work functions were 0.2 eV too low on average and up to 0.7 (37 faces of 16 crystals), and five elements' mean surface energies within 21% of measurement; compounds' are untested."}, "notes": ["The surface stress is rough: in our test on one face of a metal, it went from 0.8 to 1.9 N/m with the mesh and the thickness.", "The cut breaks 9.9 Sr–Ge (3.40 to 3.48 Å), 7.4 Au–Ge (2.64 to 2.75 Å), 7.4 Sr–Au (3.39 to 3.66 Å), 2.5 Au–In (3.15 Å), 2.5 In–Ge (2.75 Å) and 2.5 Sr–In (3.66 Å) bonds per nm², for the two new faces together.", "The slab is bare and stoichiometric. A learned potential (PET-OMat) chose its cut and starting positions, from which r²SCAN relaxed it. A reconstruction may have been missed, and no other thickness was tried.", "The values leave out spin–orbit coupling."], "values": {"surface_energy_J_per_m2": 0.65, "work_function_eV": 3.94, "tensile_surface_stress_averaged_over_directions_N_per_m": 1.7, "outer_atoms_move_out_from_slab_middle_A": {"Au": -0.42}}, "structure": {"cell": {"a": 4.461, "c": 11.123}, "sites": [["Sr", "2g", 0, 0.5, 0.2604], ["Au", "1a", 0, 0, 0], ["Au", "2g", 0, 0.5, 0.6274], ["In", "1b", 0.5, 0.5, 0], ["Ge", "1c", 0.5, 0.5, 0.5], ["Ge", "1d", 0, 0, 0.5], ["Ge", "2g", 0, 0.5, 0.8547]], "relaxed_in": "r²SCAN", "starting_structure": "a calculated one from the Alexandria database", "slab": {"atoms": 40, "thickness_A": 11.0, "surface_cell": {"a": 6.31, "b": 12.79, "gamma": 90.0}}}, "ground_state": {"method": "r²SCAN", "program": "dft", "energy_above_hull_meV_per_atom": 29, "magnetic_order": "none"}, "run_times": {"this_property": ["The learned potential PET-OMat, first guess at the structure, which DFT may not use (10 atoms): 9 s on 4 vCPUs (AMD EPYC).", "The learned potential PET-OMat, screening and relaxations of candidate slabs, 3 runs (at most 112 atoms): from 31 s (1 face) to 3.2 min (13 faces) on 16 vCPUs, summing to 4.4 min.", "r²SCAN relaxation in a fixed cell, 6 runs (cell with vacuum): from 24 s (10 atoms, 81 k-points, 5 steps) to 2.7 min (40 atoms, 18 k-points, 6 steps) on 16 vCPUs (Intel Xeon), summing to 8.0 min.", "r²SCAN single point, 9 runs: from 12 s (10 atoms, 1,014 k-points) to 2.1 min (10 atoms, 1,080 k-points) on 16 vCPUs, summing to 8.8 min.", "r²SCAN single point (10 atoms, 169 k-points, cell with vacuum): 76 s on 4 vCPUs (Intel Xeon).", "Together these used 5.7 vCPU-hours.", "These runs were for 6 cuts of its faces together."]}}